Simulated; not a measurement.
{"formula": "CuZnSe2", "space_group": "Cm", "property": "orbital make-up of the electronic states", "method": {"name": "r²SCAN, with Löwdin's projections of the states", "program": "our DFT code", "known_error": "In our tests on 61 crystals, our DFT code and VASP agreed within 0.05 eV on a centre and 1 point on a share nine times in ten, but another choice of orbitals often changes a share by 10 to 60% of itself, and typically moves a centre by 0.1 eV, or by 0.3 for an early metal's d and 0.7 for a metal's p."}, "notes": ["Our DFT code projects the states on free atoms' orbitals, made orthogonal by Löwdin's method, and our own script averages over energy, so counts and shares are approximate.", "A shell's centre is the mean energy of the middle 80% of its filled states, over all its element's atoms, and its marks are the means around their 10% and 90% points. Its count includes its share of the bonds, so a formally empty shell has one too.", "In our tests against measurement (in arXiv:1505.05245 and arXiv:2007.11150), r²SCAN put the d states of Zn and Cd 1.6 to 3.2 eV too high.", "Energies are from the Fermi level, and states are counted down to −12 eV, or −17 for Zn 3d and Se 4p. A shell may have gaps between its marks, so its centre is a mean and needn't be a level. Weight in a distant band can pull a mark far out, and the centre too.", "Densities of states are of both spins, and are converged to about 5%, except beside narrow peaks and in dips. Those at the Fermi level are averaged over about 0.1 eV, so beside a steep edge they take in its tail.", "The rest of the states lies in shells that aren't named, such as most elements' outer s, or in no orbital, as between the atoms. Most metals' empty p shells aren't projected on, so their neighbours' counts and shares take in part of that weight.", "These states are calculated without spin–orbit coupling, which would split Se 4p."], "caution": "The crystal's structure or ground state is in some doubt; see the notes after the results.", "values": {"filled_shells": {"Cu 3d": {"electrons_per_atom": 9.6, "centre_eV": -2.34, "lower_mark_eV": -3.7, "upper_mark_eV": -0.9}, "Zn 3d": {"electrons_per_atom": 10.0, "centre_eV": -6.65, "lower_mark_eV": -6.8, "upper_mark_eV": -6.2}, "Se 4p": {"electrons_per_atom": 4.9, "centre_eV": -2.86, "lower_mark_eV": -5.3, "upper_mark_eV": -0.6}}, "states_at_the_fermi_level_per_eV_per_atom": 0.52, "mean_states_per_eV_per_atom_in_ranges_from_the_fermi_level": {"−1.5 to 0 eV": 0.83, "−0.3 to 0 eV": 0.7, "0 to 0.3 eV": 0.43, "0 to 1.5 eV": 0.17}, "shares_at_the_fermi_level_percent": {"Se 4p": 63, "Cu 3d": 31, "Zn 3d": 1, "the rest": 5}, "states_at_the_fermi_level_per_eV_per_atom_of_its_element": {"Cu 3d": 0.65, "Zn 3d": 0.025, "Se 4p": 0.66}}, "structure": {"cell": {"a": 13.026, "b": 3.923, "c": 6.825, "beta": 100.82}, "sites": [["Cu", "2a", 0, 0, 0], ["Cu", "2a", 0.2532, 0, 0.7565], ["Zn", "2a", 0.5025, 0, 0.5099], ["Zn", "2a", 0.7496, 0, 0.2537], ["Se", "2a", 0.1851, 0, 0.0574], ["Se", "2a", 0.4376, 0, 0.823], ["Se", "2a", 0.6938, 0, 0.5759], ["Se", "2a", 0.9403, 0, 0.3118]], "relaxed_in": "r²SCAN", "starting_structure": "a calculated one from the Alexandria database"}, "ground_state": {"method": "r²SCAN", "program": "our DFT code", "energy_above_hull_meV_per_atom": 48, "magnetic_order": "none"}, "notes_on_the_results": {"notes": ["Within 1.5 eV of the Fermi level the density of states, per eV and atom and averaged over about 0.1 eV, is highest (1.00) at −1.05 eV. Within 1.5 eV of the Fermi level it is lowest (0.000) at the upper end of that range.", "The remaining notes are on the crystal's structure and ground state.", "Another structure of this formula, one from Alexandria in space group R3m, lies 8 meV per atom below the crystal."]}, "run_times": {"this_property": ["Our DFT code, r²SCAN single point with density of states (8 atoms, 600 k-points, 3,240-point k-mesh for the density of states): 95 s on 16 vCPUs (Intel Xeon)."]}}